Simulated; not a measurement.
{"formula": "Sn2GeSi", "space_group": "I-42d", "property": "quasiparticle band gap", "method": {"name": "G₀W₀ from r²SCAN, without phonons or spin–orbit coupling, but for the values that name the coupling", "program": "our DFT code", "known_error": "In our tests on 16 semiconductors with heavy atoms, none an oxide, G₀W₀ from r²SCAN missed the measured band gap by 0.2 eV on average without spin–orbit coupling, and by 0.13 with it."}, "notes": ["For the gap with spin–orbit coupling, each band edge is moved as the coupling moves it in r²SCAN.", "Our DFT code gives the quasiparticle levels, and our own scripts extrapolate them in plane waves and k-points and interpolate them onto a denser mesh of k-points.", "The remaining notes are on the crystal's structure and ground state.", "The ground state's two gaps alone don't show whether spin–orbit coupling has inverted the bands."], "caution": "Some of these results are doubtful; see the notes after them.", "structure": {"cell": {"a": 6.071, "c": 12.134}, "sites": [["Sn", "8d", 0.2558, 0.25, 0.125], ["Ge", "4a", 0, 0, 0], ["Si", "4b", 0, 0, 0.5]], "relaxed_in": "r²SCAN", "starting_structure": "a calculated one from the Alexandria database"}, "values": {"band_gap_eV": 0.5, "gap_type": "direct", "valence_top_at": "Γ", "conduction_bottom_at": "Γ", "least_direct_gap_eV": 0.5, "numerical_error_eV": 0.06, "quasiparticle_weight_at_valence_top": 0.75, "quasiparticle_weight_at_conduction_bottom": 0.75, "gap_between_the_same_states_in_r²SCAN_eV": 0.31, "gap_between_the_same_states_with_bare_exchange_eV": 4.5, "band_gap_with_spin_orbit_eV": 0.39, "least_direct_gap_with_spin_orbit_eV": 0.39}, "ground_state": {"method": "r²SCAN", "program": "our DFT code", "energy_above_hull_meV_per_atom": 91, "band_gap_eV": 0.31, "band_gap_with_spin_orbit_eV": 0.2, "magnetic_order": "none"}, "repeats": [{"of": "G₀W₀", "report": ["VASP repeated G₀W₀ from r²SCAN on the ground state's structure, with its own PAW files, on 4 k-points. VASP also repeated the runs that extrapolate the basis, up to a cutoff of 165 eV in the screening, on a coarse mesh. The corrections for finer meshes and higher cutoffs are our DFT code's.", "Band gap by G₀W₀: 0.53 eV with VASP's runs in place of those of our DFT code, against 0.50 from our DFT code alone.", "G₀W₀ was repeated only on a coarser k-mesh and with the smaller bases, with no estimate of the repeat's own error. The corrections for finer meshes and for the largest basis are our DFT code's in both results, and are unchecked."]}, {"of": "G₀W₀ with spin–orbit coupling", "report": ["VASP repeated G₀W₀ from r²SCAN on the ground state's structure, with its own PAW files, on 4 k-points. VASP also repeated the runs that extrapolate the basis, up to a cutoff of 165 eV in the screening, on a coarse mesh. The corrections for finer meshes and higher cutoffs are our DFT code's. So is the effect of spin–orbit coupling.", "Band gap in G₀W₀, with spin–orbit coupling: 0.42 eV with VASP's runs in place of those of our DFT code, against 0.39 from our DFT code alone.", "G₀W₀ was repeated only on a coarser k-mesh and with the smaller bases, with no estimate of the repeat's own error. The corrections for finer meshes and for the largest basis are our DFT code's in both results, and are unchecked."]}], "notes_on_the_results": {"notes": ["Those differ slightly, which adds to the error of any difference between the runs, and can by itself fail a check.", "On 75 k-points, with the screening and the empty bands cut off at 100 eV, G₀W₀'s gap is an unconverged 0.61 eV. Extrapolating the mesh, from 32 and 75 points, changes that by +0.01 eV. Extrapolating the basis, by runs with harder PAW files and cutoffs of up to 260 eV on a coarser mesh, and by a remainder that is fitted to higher cutoffs in small cells, changes it by −0.12 eV. The numerical error is about ±0.06 eV, mostly from the basis.", "With the coupling, r²SCAN's least direct gap is 0.20 eV. Its bands are taken not to be inverted, since the states on the gap's two sides don't exchange their weights on the elements."]}, "run_times": {"this_property": ["Our DFT code, G₀W₀@r²SCAN quasiparticle energies with their ground state, 2 runs (8 atoms, 554 bands, 100 eV screening cutoff): 8 s (4 k-points) and 31 s (32 k-points) on 4 vCPUs (AMD EPYC).", "Our DFT code, G₀W₀@r²SCAN quasiparticle energies with their ground state (8 atoms, 75 k-points, 554 bands, 100 eV screening cutoff): 30 s on 16 vCPUs (AMD EPYC).", "Our DFT code, G₀W₀@r²SCAN quasiparticle energies with their ground state, 2 runs (8 atoms, 4 k-points): 53 s (608 bands, 105 eV screening cutoff) and 2.6 min (1,138 bands, 165 eV screening cutoff) on 4 vCPUs (AMD EPYC).", "Our DFT code, G₀W₀@r²SCAN quasiparticle energies with their ground state (8 atoms, 4 k-points, 2,191 bands, 260 eV screening cutoff): 6.2 min on 16 vCPUs (AMD EPYC).", "Our DFT code, r²SCAN single point with band energies, 2 runs (8 atoms): 6 s (75 k-points, bands at 8 k-points) and 8 s (5×5×5 k-mesh, bands at 11 k-points) on 4 vCPUs (Intel Xeon).", "Our DFT code, r²SCAN+SOC single point with band energies (8 atoms, 75 k-points, with a search for the band edges over many further k-points): 13 s on 16 vCPUs (Intel Xeon).", "Our DFT code, r²SCAN+SOC single point with band energies (8 atoms, 75 k-points, bands at 8 k-points): 10 s on 4 vCPUs (AMD EPYC).", "Together these used 2.2 vCPU-hours."]}}